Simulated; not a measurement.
{"formula": "ScHfZr2", "space_group": "R3m", "property": "optical response and colour of a metal", "method": {"name": "r²SCAN", "program": "dft", "known_error": "In our tests on 21 metals, its reflectance near 633 nm missed the measured one by 4 percentage points in the median, but by 19 to 28 in copper, TiN and AuAl₂, and in an earlier test by 38 in VN."}, "notes": ["The spectrum is that of independent particles, without local fields or spin–orbit coupling. The free electrons' damping isn't calculated, but taken as 0.1 eV. The transitions between bands are smeared by 0.1 eV, and their lifetimes, which would smooth peaks and dips, are left out.", "A reflectance is a flat surface's at normal incidence, and the colour is that of its mirror reflection in daylight. They and ε are means over polarisations. The film is free-standing and has that mean ε, and the sunlight is AM1.5G. The sphere is far smaller than the wavelength, and a value for a range is a mean over photon energy.", "These are the figures of the magnetic order that is given, and can change much with that order. The plasma energy and colour can be far off if the moments are false.", "The lowest plasmon is taken as the first energy at which ε₁ rises through zero with an ε₂ under 2, or under 5 if that zero is sharp. The strongest peak of energy loss can lie far higher. Over 8 eV ε₁ often grazes zero, so the plasmon can be many eV wide, and another zero could have counted. Its energy hasn't been tested against measurement."], "caution": "The crystal's structure or ground state is in some doubt; see the notes after the results.", "values": {"unscreened_plasma_energy_of_free_electrons_eV": 3.74, "least_unscreened_plasma_energy_over_polarisations_eV": 2.54, "polarisation_of_plasmon_and_onset": "across c", "lowest_plasmon_eV": 15.9, "interband_onset_eV": null, "reflectance_percent": {"450 nm": 53, "550 nm": 56, "633 nm": 58, "650 nm": 58}, "permittivity_at_633_nm": {"ε1": -3.2, "ε2": 20}, "interband_ε2": {"0.5 eV": 75, "0.75 eV": 55, "1 eV": 44, "1.25 eV": 33, "1.5 eV": 24, "2 eV": 20, "3 eV": 13, "5 eV": 7.0}, "plasmonic_quality_−ε1/ε2_at_633_nm": 0.16, "colour_CIELAB": {"L*": 80, "a*": 0, "b*": 3, "C*": 3}, "sunlight_absorbed_by_an_opaque_piece_percent": 39, "daylight_through_a_10_nm_film_percent": 24, "width_of_hyperbolic_range_eV": 0.0, "absorption_of_a_small_sphere_in_water_um2_per_um3": {"400 to 700 nm": 16, "700 to 1350 nm": 4.9}, "mean_interband_ε2_from_800_to_2500_nm": 45}, "structure": {"cell": {"a": 3.224, "c": 31.314}, "sites": [["Sc", "3a", 0, 0, 0], ["Hf", "3a", 0, 0, 0.1669], ["Zr", "3a", 0, 0, 0.5815], ["Zr", "3a", 0, 0, 0.7527]], "relaxed_in": "r²SCAN", "starting_structure": "a calculated one from the Alexandria database"}, "ground_state": {"method": "r²SCAN", "program": "dft", "energy_above_hull_meV_per_atom": 70, "magnetic_order": "ferromagnetic"}, "notes_on_the_results": {"notes": ["The free electrons' plasma energy is 3.74 eV (4.2 across c and 2.5 along c). The plasmon is given for light polarised across c, where the crystal conducts best. That polarisation's ε₁ first rises through zero at 1.58 eV, but with an ε₂ of 23 that is too damped to count as a plasmon. The lowest zero that is sharp, or has little loss, is the plasmon at 15.90 eV.", "For light polarised across c, the ε₂ of the transitions between bands is already over 1 at 0.3 eV, the lowest energy that is looked at, so no onset is given. A clear window, in which it stays under 1 just above the plasmon, is looked for only where the plasmon lies under 5 eV.", "At 633 nm, depending on the polarisation, it reflects 56% across c and 60% along c, a contrast of 4 points.", "The absorption of a small sphere of it in water has no strong, clear peak between 0.5 and 5 eV, but rises to 77 μm² per μm³ by 5 eV. The sphere's plasmon needs ε₁ near −3.5 and a small ε₂.", "From 0.3 eV, the lowest energy that is looked at, to 0.68 eV, ε₁ is negative for one polarisation and positive for another, and that is the widest of several such stretches. But to count as hyperbolic it has to be larger in size than ε₂ in both, and no such range is 0.05 eV wide. Within that stretch it comes nearest at 0.40 eV, where ε is −59 + 79i across c and 53 + 100i along c.", "The remaining notes are on the crystal's structure and ground state.", "DFT often gives a metal weak moments that the real one lacks, so this one's may not be real."]}, "run_times": {"this_property": ["r²SCAN single point with independent-particle optics (4 atoms, 2,646 k-points, 80 bands, k·p interpolation between the k-points, spin-polarised): 53 s on 16 vCPUs (AMD EPYC)."]}}